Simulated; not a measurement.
{"formula": "LaBO3", "space_group": "P2_1/m", "property": "point defect", "of": {"defect": "Si on B's site"}, "method": {"name": "DD-RSH-CAM supercell at one k-point, with the atoms held where r²SCAN left them after a search in PBEsol, and corrected for its size", "program": "VASP 6.6.1, with our DFT code for the band gap and the permittivities, and pydefect 0.10.1 for the correction", "known_error": "Seventeen donors' levels were 0.19 eV from measured ones on average, but the six deeper than 0.1 eV were 0.4 off and the worst 1.7."}, "notes": ["Charges from +1 to −1 were calculated, in a supercell of 60 atoms whose images lie 10.0 Å apart. There, at one mean-value k-point, away from Γ, VASP relaxed eleven defect structures with PBEsol, and then, with r²SCAN, the best at each charge that the defect held. A relaxation stops, often at its first step in the second functional, once it is predicted to gain under 4 meV more in the first or 8 meV in the second, and that gain is counted. One that runs out of steps may have up to 50 meV left. The size correction (after Kumagai and Oba) uses a static permittivity of 11.9 to 17.5 by axis.", "Only the nearest neighbours are listed, so longer bonds may be left out.", "In our tests on nine oxides of Zn, Cd or main-group metals, DD-RSH-CAM's gap was always wider than the measured one, by 0.7 eV on average. So this gap may be too wide, and levels may lie nearer one edge or both than is given.", "The remaining notes are on the crystal's structure and ground state.", "A real form can lie above another if it is made at high pressure or temperature. DFT can also misrank two forms, as r²SCAN puts rutile above anatase, and hcp Co above bcc.", "The gap in r²SCAN is typically 20 to 30% too narrow, by our tests."], "caution": "Some of these results are doubtful; see the notes after them.", "values": {"host_band_gap_eV": 8.12, "stable_charges": [1, -1], "transition_levels": [{"charges": "+1/-1", "above_valence_band_eV": 5.17, "below_conduction_band_eV": 2.95}]}, "structure": {"cell": {"a": 4.188, "b": 5.09, "c": 6.339, "beta": 107.87}, "sites": [["La", "2e", 0.12, 0.25, 0.2756], ["B", "2e", 0.4974, 0.25, 0.753], ["O", "2e", 0.8264, 0.25, 0.8836], ["O", "4f", 0.3421, 0.0173, 0.6721]], "relaxed_in": "r²SCAN", "starting_structure": "a measured one from the Crystallography Open Database"}, "ground_state": {"method": "r²SCAN", "program": "our DFT code", "energy_above_hull_meV_per_atom": 16, "magnetic_order": "none"}, "notes_on_the_results": {"notes": ["VASP then ran DD-RSH-CAM on three of the defect's structures and on the perfect cell, with the atoms held. Those are the states that were stable in r²SCAN or might become so, and the hybrid hasn't tested any other charge. The valence-band top is the perfect cell's highest level, moved by r²SCAN's step from its k-point to the true top, and the gap of 8.1 eV is DD-RSH-CAM's by our DFT code. DD-RSH-CAM's share of exact exchange falls from 100% at short range to 29% at long range, which is the inverse of the crystal's electronic permittivity, and is half way between at 0.3 Å.", "As the Fermi level rises through the gap, the defect's charge goes from +1 to −1. (+1/−1) lies 5.17 eV above the valence-band top and 2.95 eV below the conduction-band bottom. It takes more than one electron at once (negative U), and there the charge 0 lies 0.23 eV higher.", "Counting from the valence-band top, the study from r²SCAN's energies, in HSE06's gap of 6.3 eV, has (+1/−1) at 3.80 eV. That puts (+1/−1) 2.46 eV below HSE06's conduction-band bottom.", "At a charge of +1, it has 4 O at 1.60 to 1.73 Å, where B had 3 O at 1.37 Å, and lies 0.8 Å off the site, and one O atom has moved 1.0 Å off its site. At a charge of −1, it has 3 O at 1.69 Å, where B had 3 O at 1.37 Å, and lies 0.6 Å off the site.", "At a charge of 0, DD-RSH-CAM leaves a force of 0.7 eV/Å, net of any in the perfect cell, on an atom of a localised state that misses being stable by 0.23 eV, so that state might gain up to some tenths of an eV by relaxing.", "Much of the conduction-band bottom lies on La, whose 4f levels r²SCAN misplaces, so the defect's levels are less sure than usual.", "The remaining notes are on the crystal's structure and ground state.", "The crystal lies 16 meV per atom above another structure of this formula, a measured one (COD 2208746) in space group Pnma."]}, "run_times": {"this_property": ["Our DFT code, r²SCAN DFPT permittivity and Born charges with their ground state (10 atoms, 72 k-points, further k-points of its own for the field's response): 8 s on 16 vCPUs (AMD EPYC).", "Our DFT code, RPA@r²SCAN dielectric matrix at one q-point with its ground state (10 atoms, 4 k-points, 1,154 empty bands, 150 eV screening cutoff): 13 s on 16 vCPUs (AMD EPYC).", "Our DFT code, DD-RSH-CAM single point (10 atoms, 40 k-points): 24 s on 16 vCPUs (Intel Xeon Platinum 8488C).", "Our DFT code, DD-RSH-CAM's screened stand-in single point with band energies (10 atoms, 40 k-points, bands at 3 k-points): 37 s on 16 vCPUs (AMD EPYC).", "Our DFT code, r²SCAN single point (10 atoms, 72 k-points): 7 s on 4 vCPUs (AMD EPYC).", "Our DFT code, HSE06 single point with band energies (10 atoms, 40 k-points, bands at 3 k-points): 35 s on 16 vCPUs (AMD EPYC).", "Our DFT code, r²SCAN single point with band energies (10 atoms, 144 k-points, bands at 4 k-points): 9 s on 4 vCPUs (AMD EPYC).", "Our DFT code, r²SCAN DFPT Γ-point phonons, permittivity and Born charges with their ground state (10 atoms, 72 k-points, further k-points of its own for the field's response): 13 s on 16 vCPUs (AMD EPYC).", "pydefect, finite-size charge corrections, 12 runs: 2 to 4 s each on 4 vCPUs, summing to 33 s.", "Its runs, timed or not, include those on the perfect crystal, and the semilocal search for the defect's structures."]}}